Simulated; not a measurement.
{"formula": "SrZnV2O7", "space_group": "P2_1/c", "property": "large polarons", "method": {"name": "r²SCAN, by Fröhlich's model and Feynman's solution of it, from the band masses, the Born charges and the vibrations at Γ", "program": "dft", "known_error": "In our tests on six simple semiconductors and halides, the electrons' coupling lay within 20% of the value that follows from measurements in five (listed by Devreese, arXiv:cond-mat/0004497) and was half of it in CuCl (whose measured phonon we took from memory), and holes, edges of d or f bands and compounds of Pb, Bi or Po weren't tested."}, "notes": ["Masses are in electron masses, at the polar phonons' energy from each band edge, and α is the Fröhlich coupling. The model leaves out short-range forces, which can trap a carrier whatever its α.", "Here k is in the reciprocal vectors of the cell that is given.", "The remaining notes are on the crystal's structure and ground state.", "In our tests on thirteen oxides of pentavalent V, the gap in r²SCAN was from 13% narrower than the measured one to 30% wider, and more often wider."], "caution": "Some of these results are doubtful; see the notes after them.", "structure": {"cell": {"a": 7.443, "b": 6.67, "c": 13.38, "beta": 117.52}, "sites": [["Sr", "4e", 0.2281, 0.1494, 0.4766], ["Zn", "4e", 0.2093, 0.1088, 0.7329], ["V", "4e", 0.2177, 0.6553, 0.4614], ["V", "4e", 0.3059, 0.5895, 0.7204], ["O", "4e", 0.0168, 0.6789, 0.9202], ["O", "4e", 0.1696, 0.6978, 0.1938], ["O", "4e", 0.2004, 0.0278, 0.8703], ["O", "4e", 0.2283, 0.0872, 0.2819], ["O", "4e", 0.2541, 0.5068, 0.5805], ["O", "4e", 0.4146, 0.698, 0.9927], ["O", "4e", 0.4416, 0.132, 0.6999]], "relaxed_in": "r²SCAN", "starting_structure": "a calculated one from the Materials Project"}, "values": {"electron_frohlich_coupling": 4.78, "electron_polaron_binding_meV": 279, "electron_polaron_mass_m_e": 14, "hole_frohlich_coupling": null, "hole_polaron_binding_meV": null, "hole_polaron_mass_m_e": null, "mean_longitudinal_polar_phonon_meV": 54}, "ground_state": {"method": "r²SCAN", "program": "dft", "energy_above_hull_meV_per_atom": 0, "magnetic_order": "none"}, "notes_on_the_results": {"notes": ["ε∞ is 3.85 and ε₀ is 10.1, and 1/ε∞ − 1/ε₀, as a mean over directions, is 0.160. The longitudinal polar modes that screen most lie between 22 and 122 meV. One mean stands for them only roughly.", "Electrons, at the zone-boundary point k = (0.5, 0, 0): the conductivity mass is 3.6, and α uses ⟨√m⟩² = 3.2. Summed over the polar modes, α is 4.78, and with a mean phonon of 54 meV the length √(ħ/2mω) is 4.7 Å. The polaron is bound by 279 meV, and its mass is 14. So heavy a carrier, with so short a length, may really be a small polaron, which this model doesn't describe.", "Holes, at a point near k = (0.5, 0.16, 0): by our interpolation, one of their bands is flat, or curves the other way, in some direction, so no mass is given, and the model isn't applied.", "Each band within 0.12 eV of an edge is calculated out to 0.4 Å⁻¹ from it, and interpolated smoothly between the calculated directions. The conductivity mass is from the carriers' mean squared speed in those bands, by Boltzmann's weights. Their kT is set to two fifths of the phonons' energy, so that a parabolic band's current would be carried at that energy.", "For the coupling and the range of masses, a band is taken as a parabola in each direction, which understates α and the polaron's mass where it flattens further out. Where it doesn't reach the phonons' energy, the parabola is fitted where it comes nearest to that, and is rough. In the coupling, a split-off band counts by its Boltzmann factor at 300 K, or is left out if it's over 0.04 eV away and flat in some direction. A polaron's mass is the conductivity mass times the factor that Feynman's whole solution gives for the ellipsoid that best fits its band."]}, "run_times": {"this_property": ["r²SCAN DFPT Γ-point phonons, permittivity and Born charges with their ground state (44 atoms, 18 k-points, further k-points of its own for the field's response): 2.6 min on 16 vCPUs (AMD EPYC).", "r²SCAN single point with band energies, 3 runs (44 atoms, 18 k-points): from 12 s (bands at 1 k-point) to 85 s (bands at 197 k-points) on 16 vCPUs (AMD EPYC), summing to 2.3 min.", "r²SCAN single point with band energies (44 atoms, 18 k-points, bands at 197 k-points): 4.8 min on 16 vCPUs (Intel Xeon).", "Together these used 2.6 vCPU-hours."]}}